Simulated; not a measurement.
{"formula": "Rh2IrInB", "space_group": "P4/mmm", "property": "electric field gradients and quadrupole couplings", "method": {"name": "r²SCAN", "program": "dft", "known_error": "These runs use's own PAW data, which differ from the ground state's."}, "notes": ["The gradients are for atoms at rest. Vzz is the tensor's principal value of largest size. A coupling is the size of eQVzz/h, for the isotope's tabulated quadrupole moment Q (Stone, IAEA, INDC(NDS)-0833, 2021).", "Spin–orbit coupling is left out, which can move the gradients at and beside Ir and In. In our tests it moved some heavy elements' by next to nothing, and Bi's in Bi₂Se₃ by over half."], "caution": "Some of these results are doubtful; see the notes after them.", "structure": {"cell": {"a": 4.122, "c": 4.11}, "sites": [["Rh", "2e", 0, 0.5, 0.5], ["Ir", "1a", 0, 0, 0], ["In", "1c", 0.5, 0.5, 0], ["B", "1b", 0, 0, 0.5]], "relaxed_in": "r²SCAN", "starting_structure": "a calculated one from the Alexandria database"}, "values": {"sites": {"Rh": {"Vzz_1e21_V_per_m2": -1.91, "asymmetry": 0.04}, "Ir": {"Vzz_1e21_V_per_m2": -23.2, "asymmetry": 0.0, "Vzz_axis": "along c (towards a neighbouring B)", "isotope": "191Ir", "quadrupole_coupling_size_MHz": 458, "highest_NQR_line_MHz": 229}, "In": {"Vzz_1e21_V_per_m2": 1.64, "asymmetry": 0.0, "isotope": "115In", "quadrupole_coupling_size_MHz": 30.7, "highest_NQR_line_MHz": 5.11}, "B": {"Vzz_1e21_V_per_m2": -0.35, "asymmetry": 0.0, "isotope": "11B", "quadrupole_coupling_size_MHz": 0.346, "highest_NQR_line_MHz": 0.173}}}, "ground_state": {"method": "r²SCAN", "program": "dft", "energy_above_hull_meV_per_atom": 31, "magnetic_order": "none"}, "notes_on_the_results": {"notes": ["By Löwdin's projections in the DFT code, Ir's d orbitals hold 7.98 electrons, and dxy + dx²−y² − (dxz + dyz)/2 − dz² is +0.39, with z along the axis of Vzz. These counts move charge from anions to cations, so they compare only between sites with like neighbours, and to about 0.03 electron. A positive imbalance makes Vzz more positive, but uneven p orbitals, which aren't counted, often outweigh it.", "The gradient at Ir is less sure than the known error says.", "At Rh, In and B, a coarser mesh of k-points may change the gradient by up to a quarter, or by 0.04 × 10²¹ V/m² where it is small."]}, "run_times": {"this_property": ["r²SCAN single point with electric field gradients (5 atoms, 5,488 k-points): 21 s on 4 vCPUs (Intel Xeon).", "r²SCAN single point with electric field gradients on a coarser k-mesh as a check (5 atoms, 2,560 k-points): 25 s on 4 vCPUs (Intel Xeon).", "r²SCAN single point (5 atoms, 1,152 k-points): 11 s on 4 vCPUs (AMD EPYC).", "Together these used 3.8 vCPU-minutes."]}}